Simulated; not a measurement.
{"formula": "RuOsP4", "space_group": "P2/m", "property": "orbital make-up of the electronic states", "method": {"name": "r²SCAN, with Löwdin's projections of the states", "program": "our DFT code", "known_error": "In our tests on 61 crystals, our DFT code and VASP agreed within 0.05 eV on a centre and 1 point on a share nine times in ten, but another choice of orbitals often changes a share by 10 to 60% of itself, and typically moves a centre by 0.1 eV, or by 0.3 for an early metal's d and 0.7 for a metal's p."}, "notes": ["Our DFT code projects the states on free atoms' orbitals, made orthogonal by Löwdin's method, and our own script averages over energy, so counts and shares are approximate.", "A shell's centre is the mean energy of the middle 80% of its filled states, over all its element's atoms, and its marks are the means around their 10% and 90% points. Its count includes its share of the bonds, so a formally empty shell has one too.", "Energies are from the valence-band top, and states are counted down to −12 eV, or −17 for P 3p. A shell may have gaps between its marks, so its centre is a mean and needn't be a level. Weight in a distant band can pull a mark far out, and the centre too.", "The shares of the highest filled and the lowest empty state are means over any states that are degenerate with them. Those within 0.3 eV can differ, since a flatter band nearby can outweigh that state.", "The rest of the states lies in shells that aren't named, such as most elements' outer s, or in no orbital, as between the atoms. Most metals' empty p shells aren't projected on, so their neighbours' counts and shares take in part of that weight.", "These states are calculated without spin–orbit coupling, which would split Os 5d."], "structure": {"cell": {"a": 5.108, "b": 2.922, "c": 5.906, "beta": 90.06}, "sites": [["Ru", "1a", 0, 0, 0], ["Os", "1h", 0.5, 0.5, 0.5], ["P", "2m", 0.1628, 0, 0.6272], ["P", "2n", 0.3367, 0.5, 0.1264]], "relaxed_in": "r²SCAN", "starting_structure": "a calculated one from the Open Quantum Materials Database"}, "values": {"filled_shells": {"Ru 4d": {"electrons_per_atom": 7.3, "centre_eV": -2.65, "lower_mark_eV": -6.0, "upper_mark_eV": -0.8}, "Os 5d": {"electrons_per_atom": 7.1, "centre_eV": -2.89, "lower_mark_eV": -6.6, "upper_mark_eV": -0.7}, "P 3p": {"electrons_per_atom": 3.3, "centre_eV": -3.88, "lower_mark_eV": -8.1, "upper_mark_eV": -1.0}}, "shares_within_0.3_eV_of_the_valence_band_top_percent": {"Os 5d": 41, "P 3p": 34, "Ru 4d": 21, "the rest": 5}, "shares_within_0.3_eV_of_the_conduction_band_bottom_percent": {"P 3p": 46, "Ru 4d": 32, "Os 5d": 18, "the rest": 4}, "shares_of_the_highest_filled_state_percent": {"P 3p": 63, "Os 5d": 26, "Ru 4d": 5, "the rest": 7}, "shares_of_the_lowest_empty_state_percent": {"P 3p": 46, "Ru 4d": 28, "Os 5d": 24, "the rest": 2}}, "ground_state": {"method": "r²SCAN", "program": "our DFT code", "energy_above_hull_meV_per_atom": 0, "magnetic_order": "none"}, "notes_on_the_results": {"notes": ["The remaining notes are on the crystal's structure and ground state.", "At its size, the gap in r²SCAN is typically 20 to 40% too narrow, by our tests, and can be under half the real one."]}, "run_times": {"this_property": ["Our DFT code, r²SCAN single point with density of states (6 atoms, 300 k-points, 2,090-point k-mesh for the density of states): 19 s on 16 vCPUs (Intel Xeon)."]}}